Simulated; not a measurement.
{"formula": "CsAgV2Cl8", "space_group": "P-3", "property": "refractive index and optical absorption", "method": {"name": "r²SCAN+U+rVV10 by independent particles, moved to HSE06's gap, without excitons, local fields, phonons or spin–orbit coupling", "program": "dft", "known_error": "We have no test on magnets, and in our tests on 54 other crystals with direct gaps over 1.2 eV, it missed the refractive index measured below the gap by 3% on average."}, "notes": ["In a magnet one shift for all transitions is crude, and those within an ion's own shell, which colour many such crystals, are missing.", "The onsets share the error of HSE06's gap. In our tests on 44 magnetic insulators of 3d metals, HSE06 missed the measured gap, mostly an edge of absorption, by 0.7 eV on average, and was usually too wide.", "The remaining notes are on the crystal's structure and ground state.", "In our tests on five chlorides and bromides, the gap in r²SCAN with a U was up to 1.5 eV too narrow.", "r²SCAN+U+rVV10 can choose the wrong magnetic order, or give one to a crystal that really has none."], "caution": "The crystal's structure or ground state is in some doubt; see the notes after the results.", "structure": {"cell": {"a": 6.446, "c": 9.212}, "sites": [["Cs", "1a", 0, 0, 0], ["Ag", "1b", 0, 0, 0.5], ["V", "2d", "1/3", "2/3", 0.2575], ["Cl", "2d", "1/3", "2/3", 0.0153], ["Cl", "6g", -0.0036, 0.3351, 0.3246]], "relaxed_in": "r²SCAN+U+rVV10 (U = 1 eV on V)", "starting_structure": "a calculated one from the Alexandria database"}, "values": {"refractive_index_at_long_wavelengths": 1.82, "electronic_permittivity": 3.31, "refractive_index_at_589_nm": 1.88, "refractive_index_at_589_nm_by_polarisation": {"across c": 1.89, "along c": 1.85}, "birefringence_at_long_wavelengths": 0.023, "birefringence_at_589_nm": 0.031, "abbe_number": 17, "onset_of_direct_absorption_at_1_per_μm_eV": 3.3, "onset_above_band_gap_eV": 0.03, "onset_of_direct_absorption_at_10_per_μm_eV": 3.38, "direct_absorption_at_589_nm_per_μm": 0, "efficiency_of_an_ideal_solar_cell_0.5_μm_thick_by_direct_absorption_percent": 2.3}, "ground_state": {"method": "r²SCAN+U+rVV10", "program": "dft", "energy_above_hull_meV_per_atom": 89, "magnetic_order": "ferromagnetic", "kind_of_order_is_decided_in_this_method": false}, "notes_on_the_results": {"notes": ["Every transition is moved up by 1.25 eV, which makes the least direct gap 3.27 eV, as in HSE06. That is also its band gap, to within 0.02 eV.", "The transition across r²SCAN+U+rVV10's least direct gap, at M, is forbidden or nearly so: its Kane energy 2|p|²/m is under 0.01 eV. The first transition at that point whose mean Kane energy is 1 eV or more lies 2.28 eV higher.", "Up to 10 eV, the mean ε₂, smoothed by 0.1 eV, has 7 peaks, of which the lowest in energy and the most prominent are 1.6 at 3.5 eV, 2.0 at 5.6 eV, 3.1 at 7.0 eV and 2.6 at 8.8 eV.", "The remaining notes are on the crystal's structure and ground state.", "The magnetic order is undecided, since the lowest states are too close to rank with confidence.", "The gap depends on the order: in r²SCAN+U+rVV10 and on the same k-points, another state, with opposed spins and no net moment, has a gap that is 0.17 eV wider."]}, "run_times": {"this_property": ["HSE06 single point with band energies (12 atoms, 24 k-points, bands at 2 k-points, spin-polarised): 38 s on 16 vCPUs (Intel Xeon).", "r²SCAN+U+rVV10 single point with independent-particle optics (12 atoms, 150 k-points, 75-point k-mesh for the optics, 127 bands, k·p interpolation between the k-points, spin-polarised): 34 s on 16 vCPUs (Intel Xeon).", "r²SCAN+U+rVV10 single point with independent-particle optics (12 atoms, 150 k-points, 1 k-point for the optics, 33 empty bands, spin-polarised): 77 s on 16 vCPUs (Intel Xeon).", "Together these used 40 vCPU-minutes."]}}